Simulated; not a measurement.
{"formula": "NiSn(BO3)2", "space_group": "R-3", "property": "refractive index and optical absorption", "method": {"name": "r²SCAN+U by independent particles, moved to HSE06's gap, without excitons, local fields, phonons or spin–orbit coupling", "program": "dft", "known_error": "We have no test on magnets, and in our tests on 54 other crystals with direct gaps over 1.2 eV, it missed the refractive index measured below the gap by 3% on average."}, "notes": ["In a magnet one shift for all transitions is crude, and those within an ion's own shell, which colour many such crystals, are missing.", "The onsets share the error of HSE06's gap. In our tests on 44 magnetic insulators of 3d metals, HSE06 missed the measured gap, mostly an edge of absorption, by 0.7 eV on average, and was usually too wide.", "The remaining notes are on the crystal's structure and ground state.", "In our tests on oxides of divalent Mn or Ni, the gap in r²SCAN with a U was mostly too narrow, by up to 1.8 eV.", "r²SCAN+U can choose the wrong magnetic order, or give one to a crystal that really has none."], "caution": "The crystal's structure or ground state is in some doubt; see the notes after the results.", "structure": {"cell": {"a": 4.707, "c": 14.809}, "sites": [["Ni", "3a", 0, 0, 0], ["Sn", "3b", 0, 0, 0.5], ["B", "6c", 0, 0, 0.2495], ["O", "18f", -0.0016, 0.2915, 0.7509]], "relaxed_in": "r²SCAN+U (U = 2.4 eV on Ni)", "starting_structure": "a calculated one from the Open Quantum Materials Database"}, "values": {"refractive_index_at_long_wavelengths": 1.83, "electronic_permittivity": 3.34, "refractive_index_at_589_nm": 1.85, "refractive_index_at_589_nm_by_polarisation": {"across c": 1.88, "along c": 1.79}, "birefringence_at_long_wavelengths": 0.085, "birefringence_at_589_nm": 0.089, "abbe_number": 52, "onset_of_direct_absorption_at_1_per_μm_eV": 5.69, "onset_above_band_gap_eV": 0.61, "onset_of_direct_absorption_at_10_per_μm_eV": 5.93, "direct_absorption_at_589_nm_per_μm": 0, "efficiency_of_an_ideal_solar_cell_0.5_μm_thick_by_direct_absorption_percent": 0.0}, "ground_state": {"method": "r²SCAN+U", "program": "dft", "energy_above_hull_meV_per_atom": 0, "magnetic_order": "ferromagnetic", "kind_of_order_is_decided_in_this_method": false}, "notes_on_the_results": {"notes": ["Every transition is moved up by 1.06 eV, which makes the least direct gap 5.34 eV, as in HSE06. The band gap in HSE06 is 5.08 eV, and without phonons nothing is absorbed between the two.", "The transition across r²SCAN+U's least direct gap, at Γ, is forbidden or nearly so: its Kane energy 2|p|²/m is under 0.01 eV. The first transition at that point whose mean Kane energy is 1 eV or more lies 0.37 eV higher.", "Direct absorption that is under 1 per μm, but can still matter in a thick piece, begins at the least direct gap of 5.34 eV.", "Some polarisation reaches 1 per μm at 5.68 eV, and at 5.81 eV all of them do, a spread of 0.13 eV. By axis, it is first reached at 5.68 eV across c and 5.81 eV along c.", "Up to 12 eV, the mean ε₂, smoothed, has peaks of 2.2 at 6.9 eV, 2.2 at 8.0 eV, 3.4 at 9.8 eV and 3.5 at 10.5 eV.", "The remaining notes are on the crystal's structure and ground state.", "The magnetic order is undecided, since the lowest states are too close to rank with confidence.", "The gap depends on the order: in r²SCAN+U and on the same k-points, another state, with opposed spins and no net moment, has a gap that is 0.15 eV wider."]}, "run_times": {"this_property": ["HSE06 single point with band energies (10 atoms, 4×4×4 k-mesh, bands at 2 k-points, spin-polarised): 33 s on 16 vCPUs (Intel Xeon).", "r²SCAN+U single point with independent-particle optics, 2 runs (10 atoms, 8×8×8 k-mesh, spin-polarised): 19 s (1 k-point for the optics, 21 empty bands) and 2.3 min (30 empty bands) on 16 vCPUs (AMD EPYC).", "Together these used 50 vCPU-minutes."]}}